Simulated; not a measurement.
{"formula": "AlVO4", "space_group": "C2/m", "property": "band gap under pressure", "method": {"name": "r²SCAN, from cells of slightly less and more volume with the shape and atoms relaxed, at 0 K", "program": "dft", "known_error": "In our tests of r²SCAN on nine mostly stiff crystals without moments, the gap's dE/d ln V was on average 1.0 eV from the measured one and its dE/dP 7 meV per GPa, though a soft crystal's error per GPa can be many times that."}, "notes": ["The remaining notes are on the crystal's structure and ground state.", "In our tests on thirteen oxides of pentavalent V, the gap in r²SCAN was from 13% narrower than the measured one to 30% wider, and more often wider."], "caution": "Some of these results are doubtful; see the notes after them.", "structure": {"cell": {"a": 11.665, "b": 3.601, "c": 6.372, "beta": 107.87}, "sites": [["Al", "4i", 0.2053, 0, 0.3179], ["V", "4i", 0.1012, 0, 0.7386], ["O", "4i", 0.0515, 0, 0.3465], ["O", "4i", 0.1405, 0, 0.0088], ["O", "4i", 0.2616, 0, 0.6476], ["O", "4i", 0.3667, 0, 0.3027]], "relaxed_in": "r²SCAN", "starting_structure": "a calculated one from the Alexandria database"}, "values": {"gap_slope_with_pressure_meV_per_GPa": -4.3, "gap_slope_with_log_volume_eV": 0.73, "least_direct_gap_slope_with_log_volume_eV": 0.39, "hydrostatic_bulk_modulus_GPa": 169}, "ground_state": {"method": "r²SCAN", "program": "dft", "energy_above_hull_meV_per_atom": 11, "band_gap_eV": 2.72, "magnetic_order": "none"}, "notes_on_the_results": {"notes": ["With 2% less and more volume (steps of 0.02 in ln V), and the shape and atoms relaxed, the pressure changes by +3.62 and −3.13 GPa, which is a bulk modulus of 169 GPa. Each 1% of volume changes a by 0.27%, b by 0.19% and c by 0.53%, and the angles too.", "The r²SCAN gap changes by −17 meV when squeezed and by +13 meV when stretched, so dE/d ln V is 0.73 eV and dE/dP is −4.3 meV per GPa.", "The least direct gap changes by −4 meV when squeezed and by +12 meV when stretched, so its dE/d ln V is 0.39 eV and its dE/dP is −2.3 meV per GPa. The two sides differ, so that slope is rough.", "A slope of under 1 eV in the volume is within the method's error, so even its sign is unsure.", "The remaining notes are on the crystal's structure and ground state.", "The crystal lies 11 meV per atom above another structure of this formula, one from the Materials Project in space group P-1."]}, "run_times": {"this_property": ["r²SCAN relaxation in a fixed cell, 9 runs (12 atoms, 300 k-points): from 7 s (1 step) to 17 s (6 steps) on 16 vCPUs (AMD EPYC), summing to 1.8 min.", "r²SCAN single point with band energies, 3 runs (12 atoms, 80 k-points, bands at 70 k-points): 6 to 8 s each on 4 vCPUs (AMD EPYC), summing to 20 s.", "Together these used 30 vCPU-minutes."]}}